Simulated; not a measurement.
{"formula": "CaCdPH", "space_group": "P6_3mc", "property": "band gap", "method": {"name": "HSE06, without phonons or spin–orbit coupling, but for the values that name the coupling", "program": "dft", "known_error": "In our tests on 150 semiconductors to which it gave 1 to 4 eV, HSE06 missed the measured gap by 0.3 eV on average, and was up to about 1 eV too narrow in ionic ones."}, "notes": ["HSE06's band edges were sought on its k-mesh, at points where the ground state's bands lie at or near their edges, and where its own levels pointed to a narrower gap. So a place that symmetry doesn't fix is usually taken from those bands, and is only rough.", "Coordinates of k are in the reciprocal axes of the conventional cell."], "values": {"band_gap_eV": 1.88, "gap_type": "indirect", "valence_top_at": "near k = (0.03, 0, 0)", "conduction_bottom_at": "M", "least_direct_gap_eV": 2.32, "least_direct_gap_at": "Γ", "band_gap_with_spin_orbit_eV": 1.87}, "structure": {"cell": {"a": 4.237, "c": 9.785}, "sites": [["Ca", "2b", "1/3", "2/3", 0], ["Cd", "2a", 0, 0, 0.2471], ["P", "2b", "1/3", "2/3", 0.3287], ["H", "2a", 0, 0, 0.0575]], "relaxed_in": "r²SCAN", "starting_structure": "a calculated one from the Alexandria database"}, "ground_state": {"method": "r²SCAN", "program": "dft", "energy_above_hull_meV_per_atom": 5, "band_gap_eV": 1.47, "magnetic_order": "none"}, "notes_on_the_results": {"notes": ["The gap with spin–orbit coupling is HSE06's, less the 0.01 eV that the coupling takes from the gap in r²SCAN on this structure."]}, "run_times": {"this_property": ["HSE06 single point with band energies (8 atoms, 147 k-points, bands at 3 k-points): 35 s on 16 vCPUs (Intel Xeon).", "r²SCAN+SOC single point with band energies (8 atoms, 81 k-points, with a search for the band edges over many further k-points): 15 s on 16 vCPUs (Intel Xeon).", "Together these used 13 vCPU-minutes.", "Of these, the runs added for a study of the band edges with spin–orbit coupling (methods run: r²SCAN+SOC) used 4.0 vCPU-minutes.", "A calculation may also rest on runs that weren't added for it."]}}